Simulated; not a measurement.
{"material": "amorphous B₅₅C₂₈H₁₇ at 2.052 g/cm³", "nominal_atomic_percent": {"B": 55.0, "C": 28.0, "H": 17.0}, "how_its_cells_were_made": "Learned potentials (NEPs) cooled 6 melts of about 112 atoms (starting temperature 3000 to 3300 K) at 26 to 450 K/ps, at the stated density. Of several coolings of each, the amorphous one of lowest energy was annealed by the learned potential PET-MAD. The amorphous ones were 6 from NEP89. VASP, in r²SCAN+rVV10 without spin, then relaxed each glass's atoms at 0 K. Springs hindered gas molecules from forming while it was hot. The density is an input. So fast a quench leaves far more dangling bonds than a real film has, and the composition may really crystallise or unmix.", "cell": "Number 5 of 6. One cell's values scatter about the glass's.", "atoms_in_the_cell": {"B": 63, "C": 32, "H": 19}, "structure": {"method": "A learned potential's quench, last relaxed in r²SCAN+rVV10 by our DFT code.", "cubic_cell_side_angstrom": 9.574, "positions_angstrom": {"B": [[1.54, 1.39, 9.34], [1.99, 1.47, 5.46], [3.62, 2.91, 3.09], [8.12, 4.98, 2.71], [9.22, 4.66, 4.27], [1.62, 0.88, 1.5], [1.17, 8.12, 9.47], [3.91, 1.96, 4.52], [8.93, 6.17, 5.16], [7.01, 6.24, 3.28], [1.56, 8.66, 1.61], [3.06, 0.45, 4.03], [0.75, 2.15, 2.41], [0.96, 0.06, 8.28], [4.61, 3.2, 1.74], [0.52, 0.09, 0.49], [9.08, 8.61, 5.73], [2.91, 0.8, 8.4], [5.13, 5.74, 2.67], [3.0, 4.44, 3.22], [6.48, 4.42, 3.04], [2.62, 6.39, 5.93], [4.83, 0.52, 4.4], [5.35, 8.89, 2.37], [6.82, 3.18, 5.79], [0.47, 3.45, 1.08], [8.62, 4.42, 1.22], [9.13, 2.77, 8.29], [4.01, 8.46, 6.03], [1.72, 5.58, 7.53], [9.05, 9.48, 7.2], [6.57, 8.66, 5.97], [2.88, 7.85, 9.48], [0.72, 6.21, 4.07], [7.41, 7.58, 2.08], [2.85, 0.09, 2.32], [7.72, 1.13, 7.43], [2.34, 1.72, 3.0], [1.9, 8.21, 7.82], [8.02, 3.43, 3.46], [9.04, 9.13, 3.99], [4.05, 9.13, 1.31], [6.49, 3.26, 7.76], [1.39, 4.48, 4.0], [0.6, 3.59, 5.36], [0.7, 7.18, 5.67], [8.13, 1.47, 1.66], [0.99, 8.59, 4.7], [0.58, 8.12, 2.98], [5.65, 1.98, 3.7], [3.93, 4.31, 7.92], [2.44, 5.69, 4.42], [5.17, 1.07, 6.66], [5.82, 7.24, 2.49], [9.35, 1.55, 6.9], [7.25, 9.11, 3.47], [1.81, 3.37, 2.65], [2.24, 4.51, 5.82], [3.28, 1.05, 0.64], [8.99, 4.72, 6.06], [2.69, 9.42, 6.74], [9.31, 1.34, 4.21], [8.59, 8.77, 2.35]], "C": [[7.69, 9.27, 8.17], [7.74, 8.96, 0.04], [4.34, 2.2, 0.58], [3.49, 6.39, 9.44], [5.23, 9.36, 5.73], [4.05, 6.94, 6.07], [1.53, 6.97, 6.97], [2.83, 5.23, 8.6], [3.66, 1.23, 7.15], [7.94, 3.76, 8.29], [6.85, 8.21, 7.43], [7.12, 7.83, 0.57], [7.65, 8.37, 4.84], [3.33, 2.24, 6.04], [5.42, 4.11, 8.56], [0.64, 2.66, 9.38], [8.6, 0.11, 1.02], [5.53, 4.43, 1.65], [7.61, 4.32, 6.79], [2.21, 9.4, 5.21], [0.47, 1.99, 5.48], [3.59, 5.81, 3.18], [3.78, 9.2, 9.34], [6.46, 1.97, 6.83], [6.11, 4.41, 0.23], [7.54, 6.81, 4.71], [7.56, 4.31, 0.03], [8.78, 2.1, 2.96], [3.52, 3.74, 6.41], [6.55, 3.23, 4.23], [6.01, 0.51, 3.19], [0.87, 4.43, 6.77]], "H": [[4.12, 2.81, 9.26], [4.4, 6.75, 7.09], [7.43, 7.27, 7.5], [3.08, 6.64, 2.69], [5.32, 1.74, 0.33], [3.55, 6.01, 0.89], [2.36, 4.52, 9.31], [0.96, 3.59, 7.48], [4.75, 9.17, 8.84], [4.54, 6.48, 9.16], [4.39, 4.1, 5.82], [7.05, 5.25, 6.92], [7.25, 2.09, 1.12], [4.78, 6.52, 5.36], [6.53, 7.16, 9.54], [0.4, 7.2, 9.44], [6.83, 6.5, 5.49], [0.45, 6.75, 2.91], [5.91, 8.04, 7.95]]}}, "density": {"method": "It's an input.", "g_per_cm3": 2.05}, "pressure": {"method": "The static pressure at that density, in r²SCAN+rVV10 by our DFT code.", "known_error": "It was within 1.5 GPa of VASP's in 19 films. It depends on the quench, and isn't a prediction of a deposited film's stress.", "gpa": -3.7}, "thermal_conductivity": {"method": "Calculated by the harmonic theory of Allen and Feldman, in r²SCAN+rVV10 without spin, by our plane-wave PAW DFT code. That relaxed the cell's atoms again at its volume, to 0.003 eV/Å, and found its force constants by perturbation theory, at 500 eV and the k-point (¼, ¼, ¼). They were interpolated to 4×4×4 wavevectors. The long-ranged forces of the Born charges are left out in this cell, where the filled and empty levels at that k-point, which may be a defect's, lie within 0.5 eV, and the levels there are smeared by 0.05 eV. A mode's diffusivity sums its couplings to the others by the heat flux, and we gave that sum's delta function a Gaussian's standard deviation of 2.1 meV, which is four spacings of the lower half of the modes. The modes have Bose–Einstein statistics, and the structure is frozen at every temperature. Anharmonicity, the long free paths of sound waves, any electrons' heat and a film's interfaces are left out.", "known_error": "It failed its check, and can read far too low. For 17 films of silicon nitride, silicon and carbon at room temperature, it gave a median 0.7 of the measured value, and 0.4 to 1.0 for eight in ten. It told them apart no better than one constant does. Hydrogenated silicon came out at a third of the measured value, and a bulk diamond-like carbon at under a tenth. Three carbon films read 0.8 to 1.5 at room temperature, and 0.4 to 0.9 at 100 K.", "cautions": ["Some of these results are doubtful; see the notes after them."], "at_300_k_w_per_m_k": 1.38, "along_x_y_and_z_at_300_k_w_per_m_k": [1.34, 1.24, 1.55], "by_temperature_w_per_m_k": {"100 K": 0.433, "150 K": 0.736, "200 K": 0.999, "250 K": 1.21, "300 K": 1.38, "400 K": 1.6, "500 K": 1.74, "600 K": 1.83}, "notes_on_the_results": {"cautions": ["In this cell, halving or doubling the Gaussian changes the value at 100 K by 20%."]}}, "run_times": ["r²SCAN+rVV10 relaxation, perturbation theory and Allen–Feldman sums in our DFT code (114 atoms): 338 s on 16 vCPUs (AMD EPYC)."]}